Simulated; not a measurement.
{"series": "A free film of rutile (P4₂/mnm) GeO2 with (001) faces, at its crystal's own lattice, bare", "what_changes": "the thickness", "about": "These values are gathered from the members' own records, and the series may have further members that aren't given here. A pair of members is compared in the methods that have both. The methods disagree on it if two put it in opposite orders, each by more than any stated margin, and it's otherwise too close to tell if one is within that margin. Signs are counted likewise. A percentage is null where the mean size is within the margin. Agreement between methods doesn't show that they're right.", "quantities": [{"quantity": "the mean surface energy of its two faces, in J/m²", "methods_and_checks": ["Single points, in VASP unless another code is named, on r²SCAN+rVV10 structures that the learned potential PET-MAD searched, at 0 K with static nuclei. One-shot HSE06 is HSE06's energy and levels on r²SCAN+rVV10's orbitals, without self-consistency. r²SCAN+rVV10's bare surface energies, as means over Wulff shapes, against 17 measured on oxides, nearly all by calorimetry on powders: 28% off on average (our mark is 25%), and 7 are too large in size; the changes between them are 79% off (mark 50%), and 37 of 49 go the right way. This missed our marks. The measurements disagree too: monoclinic ZrO2 has 3.45 J/m² by its heat of solution (Radha et al., 2009), and 1.93 by that of adsorbing water (Drazin and Castro, 2015). r²SCAN+rVV10's shifts of the outer atoms, against 18 from diffraction on TiO2, Al2O3, MgO and ZnO: 64% off on average (our mark is 40%), and 12 are too large in size; 16 of 18 have the right sign. This missed our marks. A search with twice the effort, from another seed, found a lower form, by over 0.02 J/m², in 0 of 40 bare films that keep their phase. The largest gain was 0.00 J/m², or 0% of their mean surface energy. The records give the forms so found, but a film with no such start may have missed as much."], "members": [{"member": "3 layers", "note": "It keeps its phase only while its symmetry is held.", "r²SCAN+rVV10": 2.753, "r²SCAN": 2.516, "PBEsol": 2.354, "LDA": 2.708, "one-shot HSE06": 2.412, "HSE06": 2.401}, {"member": "6 layers", "r²SCAN+rVV10": 2.486, "r²SCAN": 2.231, "PBEsol": 2.082, "LDA": 2.43, "one-shot HSE06": 2.103, "HSE06": 2.095}, {"member": "7 layers", "r²SCAN+rVV10": 2.605, "r²SCAN": 2.347, "PBEsol": 2.199, "LDA": 2.546, "one-shot HSE06": 2.229, "HSE06": 2.221}, {"member": "9 layers", "r²SCAN+rVV10": 2.582, "r²SCAN": 2.322, "PBEsol": 2.174, "LDA": 2.522, "one-shot HSE06": 2.202}, {"member": "10 layers", "r²SCAN+rVV10": 2.563, "r²SCAN": 2.302, "PBEsol": 2.155, "LDA": 2.502, "one-shot HSE06": 2.181}, {"member": "13 layers", "r²SCAN+rVV10": 2.572, "r²SCAN": 2.31, "PBEsol": 2.16, "LDA": 2.513, "one-shot HSE06": 2.191}, {"member": "16 layers", "r²SCAN+rVV10": 2.569, "r²SCAN": 2.307, "PBEsol": 2.159, "LDA": 2.509, "one-shot HSE06": 2.187}], "agreement": {"margin": 0.02, "all methods": {"on_each_member's_sign": {"agree": 7, "disagree": 0}, "on_each_pair's_order": {"agree": 15, "disagree": 0, "too_close_to_tell": 6}}, "r²SCAN against r²SCAN+rVV10": {"on_each_member's_sign": {"agree": 7, "disagree": 0}, "on_each_pair's_order": {"agree": 15, "disagree": 0, "too_close_to_tell": 6}, "mean_difference": -0.256, "mean_absolute_difference_as_percent_of_the_mean_size": 9.9, "mean_absolute_difference_in_changes_between_members_as_percent_of_their_mean_size": 10.2}, "PBEsol against r²SCAN+rVV10": {"on_each_member's_sign": {"agree": 7, "disagree": 0}, "on_each_pair's_order": {"agree": 15, "disagree": 0, "too_close_to_tell": 6}, "mean_difference": -0.407, "mean_absolute_difference_as_percent_of_the_mean_size": 15.7, "mean_absolute_difference_in_changes_between_members_as_percent_of_their_mean_size": 5.9}, "LDA against r²SCAN+rVV10": {"on_each_member's_sign": {"agree": 7, "disagree": 0}, "on_each_pair's_order": {"agree": 15, "disagree": 0, "too_close_to_tell": 6}, "mean_difference": -0.0571, "mean_absolute_difference_as_percent_of_the_mean_size": 2.2, "mean_absolute_difference_in_changes_between_members_as_percent_of_their_mean_size": 6.3}, "one-shot HSE06 against r²SCAN+rVV10": {"on_each_member's_sign": {"agree": 7, "disagree": 0}, "on_each_pair's_order": {"agree": 15, "disagree": 0, "too_close_to_tell": 6}, "mean_difference": -0.375, "mean_absolute_difference_as_percent_of_the_mean_size": 14.5, "mean_absolute_difference_in_changes_between_members_as_percent_of_their_mean_size": 15.6}, "HSE06 against r²SCAN+rVV10": {"on_each_member's_sign": {"agree": 3, "disagree": 0}, "on_each_pair's_order": {"agree": 3, "disagree": 0}, "mean_difference": -0.376, "mean_absolute_difference_as_percent_of_the_mean_size": 14.4, "mean_absolute_difference_in_changes_between_members_as_percent_of_their_mean_size": 14.6}}}, {"quantity": "the film's energy over the compound's usual crystal, in meV per cation", "methods_and_checks": ["Single points, in VASP unless another code is named, on r²SCAN+rVV10 structures that the learned potential PET-MAD searched, at 0 K with static nuclei. One-shot HSE06 is HSE06's energy and levels on r²SCAN+rVV10's orbitals, without self-consistency. r²SCAN+rVV10's bare surface energies, as means over Wulff shapes, against 17 measured on oxides, nearly all by calorimetry on powders: 28% off on average (our mark is 25%), and 7 are too large in size; the changes between them are 79% off (mark 50%), and 37 of 49 go the right way. This missed our marks. The measurements disagree too: monoclinic ZrO2 has 3.45 J/m² by its heat of solution (Radha et al., 2009), and 1.93 by that of adsorbing water (Drazin and Castro, 2015). r²SCAN+rVV10's shifts of the outer atoms, against 18 from diffraction on TiO2, Al2O3, MgO and ZnO: 64% off on average (our mark is 40%), and 12 are too large in size; 16 of 18 have the right sign. This missed our marks. A search with twice the effort, from another seed, found a lower form, by over 0.02 J/m², in 0 of 40 bare films that keep their phase. The largest gain was 0.00 J/m², or 0% of their mean surface energy. The records give the forms so found, but a film with no such start may have missed as much."], "members": [{"member": "3 layers", "note": "It keeps its phase only while its symmetry is held.", "r²SCAN+rVV10": 2221.6, "r²SCAN": 2031.0, "PBEsol": 1900.2, "LDA": 2185.3, "one-shot HSE06": 1946.5, "HSE06": 1938.2}, {"member": "6 layers", "r²SCAN+rVV10": 1003.3, "r²SCAN": 900.1, "PBEsol": 840.1, "LDA": 980.6, "one-shot HSE06": 848.7, "HSE06": 845.6}, {"member": "7 layers", "r²SCAN+rVV10": 901.1, "r²SCAN": 812.0, "PBEsol": 760.7, "LDA": 880.8, "one-shot HSE06": 770.9, "HSE06": 768.2}, {"member": "9 layers", "r²SCAN+rVV10": 694.6, "r²SCAN": 624.7, "PBEsol": 585.0, "LDA": 678.5, "one-shot HSE06": 592.4}, {"member": "10 layers", "r²SCAN+rVV10": 620.5, "r²SCAN": 557.5, "PBEsol": 521.8, "LDA": 605.8, "one-shot HSE06": 528.0}, {"member": "13 layers", "r²SCAN+rVV10": 479.0, "r²SCAN": 430.2, "PBEsol": 402.2, "LDA": 468.0, "one-shot HSE06": 408.1}, {"member": "16 layers", "r²SCAN+rVV10": 388.7, "r²SCAN": 349.1, "PBEsol": 326.8, "LDA": 379.6, "one-shot HSE06": 330.9}], "agreement": {"margin": 3.0, "all methods": {"on_each_member's_sign": {"agree": 7, "disagree": 0}, "on_each_pair's_order": {"agree": 21, "disagree": 0}}, "r²SCAN against r²SCAN+rVV10": {"on_each_member's_sign": {"agree": 7, "disagree": 0}, "on_each_pair's_order": {"agree": 21, "disagree": 0}, "mean_difference": -86.3, "mean_absolute_difference_as_percent_of_the_mean_size": 9.6, "mean_absolute_difference_in_changes_between_members_as_percent_of_their_mean_size": 8.6}, "PBEsol against r²SCAN+rVV10": {"on_each_member's_sign": {"agree": 7, "disagree": 0}, "on_each_pair's_order": {"agree": 21, "disagree": 0}, "mean_difference": -139.0, "mean_absolute_difference_as_percent_of_the_mean_size": 15.4, "mean_absolute_difference_in_changes_between_members_as_percent_of_their_mean_size": 14.5}, "LDA against r²SCAN+rVV10": {"on_each_member's_sign": {"agree": 7, "disagree": 0}, "on_each_pair's_order": {"agree": 21, "disagree": 0}, "mean_difference": -18.6, "mean_absolute_difference_as_percent_of_the_mean_size": 2.1, "mean_absolute_difference_in_changes_between_members_as_percent_of_their_mean_size": 1.6}, "one-shot HSE06 against r²SCAN+rVV10": {"on_each_member's_sign": {"agree": 7, "disagree": 0}, "on_each_pair's_order": {"agree": 21, "disagree": 0}, "mean_difference": -126.0, "mean_absolute_difference_as_percent_of_the_mean_size": 14.0, "mean_absolute_difference_in_changes_between_members_as_percent_of_their_mean_size": 12.6}, "HSE06 against r²SCAN+rVV10": {"on_each_member's_sign": {"agree": 3, "disagree": 0}, "on_each_pair's_order": {"agree": 3, "disagree": 0}, "mean_difference": -191.0, "mean_absolute_difference_as_percent_of_the_mean_size": 13.9, "mean_absolute_difference_in_changes_between_members_as_percent_of_their_mean_size": 11.4}}}, {"quantity": "the film's gap, in eV", "methods_and_checks": ["Single points, in VASP unless another code is named, on r²SCAN+rVV10 structures that the learned potential PET-MAD searched, at 0 K with static nuclei. One-shot HSE06 is HSE06's energy and levels on r²SCAN+rVV10's orbitals, without self-consistency. The crystals' ionisation energies in HSE06, one-shot or self-consistent, against 9 from photoemission on oxides and GaN: 7% off on average (our mark is 10%), and 3 are too large in size; the changes between them are 71% off (mark 50%), and 24 of 27 go the right way. This missed our marks. A search with twice the effort, from another seed, found a lower form, by over 0.02 J/m², in 0 of 40 bare films that keep their phase. The largest gain was 0.00 J/m², or 0% of their mean surface energy. The records give the forms so found, but a film with no such start may have missed as much. One-shot gaps are wider than self-consistent ones by 10% in TiO2, 32% in CeO2, and within 5% of them in our other compounds that had both."], "members": [{"member": "3 layers", "note": "It keeps its phase only while its symmetry is held.", "r²SCAN+rVV10": 1.18, "one-shot HSE06": 2.37, "HSE06": 2.36}, {"member": "6 layers", "r²SCAN+rVV10": 1.33, "one-shot HSE06": 2.54, "HSE06": 2.57}, {"member": "7 layers", "r²SCAN+rVV10": 1.32, "one-shot HSE06": 2.54, "HSE06": 2.56}, {"member": "9 layers", "r²SCAN+rVV10": 1.36, "one-shot HSE06": 2.59}, {"member": "10 layers", "r²SCAN+rVV10": 1.38, "one-shot HSE06": 2.61}, {"member": "13 layers", "r²SCAN+rVV10": 1.4, "one-shot HSE06": 2.63}, {"member": "16 layers", "r²SCAN+rVV10": 1.41, "one-shot HSE06": 2.64}], "agreement": {"margin": 0.05, "all methods": {"on_each_member's_sign": {"agree": 7, "disagree": 0}, "on_each_pair's_order": {"agree": 11, "disagree": 0, "too_close_to_tell": 10}}, "one-shot HSE06 against r²SCAN+rVV10": {"on_each_member's_sign": {"agree": 7, "disagree": 0}, "on_each_pair's_order": {"agree": 11, "disagree": 0, "too_close_to_tell": 10}, "mean_difference": 1.22, "mean_absolute_difference_as_percent_of_the_mean_size": 91.0, "mean_absolute_difference_in_changes_between_members_as_percent_of_their_mean_size": 18.9}, "HSE06 against r²SCAN+rVV10": {"on_each_member's_sign": {"agree": 3, "disagree": 0}, "on_each_pair's_order": {"agree": 2, "disagree": 0, "too_close_to_tell": 1}, "mean_difference": 1.22, "mean_absolute_difference_as_percent_of_the_mean_size": 95.6, "mean_absolute_difference_in_changes_between_members_as_percent_of_their_mean_size": 40.0}}}, {"quantity": "the crystal's ionisation energy through the film's faces, as their mean, in eV", "methods_and_checks": ["Single points, in VASP unless another code is named, on r²SCAN+rVV10 structures that the learned potential PET-MAD searched, at 0 K with static nuclei. One-shot HSE06 is HSE06's energy and levels on r²SCAN+rVV10's orbitals, without self-consistency. The crystals' ionisation energies in HSE06, one-shot or self-consistent, against 9 from photoemission on oxides and GaN: 7% off on average (our mark is 10%), and 3 are too large in size; the changes between them are 71% off (mark 50%), and 24 of 27 go the right way. This missed our marks. A search with twice the effort, from another seed, found a lower form, by over 0.02 J/m², in 0 of 40 bare films that keep their phase. The largest gain was 0.00 J/m², or 0% of their mean surface energy. The records give the forms so found, but a film with no such start may have missed as much. One-shot gaps are wider than self-consistent ones by 10% in TiO2, 32% in CeO2, and within 5% of them in our other compounds that had both."], "members": [{"member": "3 layers", "note": "It keeps its phase only while its symmetry is held.", "r²SCAN+rVV10": 7.75, "one-shot HSE06": 8.64, "HSE06": 8.66}, {"member": "6 layers", "r²SCAN+rVV10": 7.32, "one-shot HSE06": 8.22, "HSE06": 8.17}, {"member": "7 layers", "r²SCAN+rVV10": 7.24, "one-shot HSE06": 8.14, "HSE06": 8.08}, {"member": "9 layers", "r²SCAN+rVV10": 7.11, "one-shot HSE06": 8.01}, {"member": "10 layers", "r²SCAN+rVV10": 7.12, "one-shot HSE06": 8.01}, {"member": "13 layers", "r²SCAN+rVV10": 7.12, "one-shot HSE06": 8.03}, {"member": "16 layers", "r²SCAN+rVV10": 7.12, "one-shot HSE06": 8.02}], "agreement": {"margin": 0.05, "all methods": {"on_each_member's_sign": {"agree": 7, "disagree": 0}, "on_each_pair's_order": {"agree": 15, "disagree": 0, "too_close_to_tell": 6}}, "one-shot HSE06 against r²SCAN+rVV10": {"on_each_member's_sign": {"agree": 7, "disagree": 0}, "on_each_pair's_order": {"agree": 15, "disagree": 0, "too_close_to_tell": 6}, "mean_difference": 0.899, "mean_absolute_difference_as_percent_of_the_mean_size": 12.4, "mean_absolute_difference_in_changes_between_members_as_percent_of_their_mean_size": 3.3}, "HSE06 against r²SCAN+rVV10": {"on_each_member's_sign": {"agree": 3, "disagree": 0}, "on_each_pair's_order": {"agree": 3, "disagree": 0}, "mean_difference": 0.867, "mean_absolute_difference_as_percent_of_the_mean_size": 11.7, "mean_absolute_difference_in_changes_between_members_as_percent_of_their_mean_size": 13.7}}}, {"quantity": "the mean surface stress, in N/m", "methods_and_checks": ["Single points, in VASP unless another code is named, on r²SCAN+rVV10 structures that the learned potential PET-MAD searched, at 0 K with static nuclei. One-shot HSE06 is HSE06's energy and levels on r²SCAN+rVV10's orbitals, without self-consistency. It hasn't been checked against measurements. A search with twice the effort, from another seed, found a lower form, by over 0.02 J/m², in 0 of 40 bare films that keep their phase. The largest gain was 0.00 J/m², or 0% of their mean surface energy. The records give the forms so found, but a film with no such start may have missed as much."], "members": [{"member": "3 layers", "note": "It keeps its phase only while its symmetry is held.", "r²SCAN+rVV10": 4.14}, {"member": "6 layers", "r²SCAN+rVV10": 4.64}, {"member": "7 layers", "r²SCAN+rVV10": 4.8}, {"member": "9 layers", "r²SCAN+rVV10": 4.78}, {"member": "10 layers", "r²SCAN+rVV10": 4.72}, {"member": "13 layers", "r²SCAN+rVV10": 5.02}, {"member": "16 layers", "r²SCAN+rVV10": 4.43}]}]}